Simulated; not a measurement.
{"material": "CaGa", "space_group": "Cmcm (63)", "method": "Plane-wave PAW DFT in our DFT code, on a perfect, fully ordered crystal, which may really be disordered, or stable only at another pressure or temperature. The main method, r²SCAN, relaxed it at 0 K within its space group, and searched its primitive cell for a lower electronic or magnetic state. Its Fermi surface is in r²SCAN, PBEsol, LAK (the meta-GGA of Lebeda, Aschebrock and Kümmel), HSE06 and r²SCAN with spin–orbit coupling, all from that structure and any moments, with no further search. Spin–orbit coupling is left out unless it's named. The interpolated bands were cut into sheets at a row of energies, for a thermal mean at 295 K, and Chambers's formula was summed over the electrons' semiclassical orbits on them, without magnetic breakdown. Except in any section on phonons, the scattering isn't calculated. Every state is assumed to have either the same mean free path λ or the same relaxation time, whose size then cancels from the weak-field Hall coefficient.", "definitions": "The Hall tensor R is that of E = (R B) × J, and is negative for electrons. Its mean is a third of its trace. The Hall density is 1/|eR|, from that mean, and counts the carriers only for a single round pocket. ρλ is the resistivity times an equal path, and its mean is that of the mean conductivity. The Hall mobility is the size of the mean R over the mean resistivity, so in an anisotropic metal it mixes directions. It's left out where the anisotropy is extreme, or puts it above the mobility for every choice of axes. The ballistic conductance is per area of the named plane. x lies along a, y in the plane of a and b, and z at right angles to both.", "tests": "Our tests, as shares of a Hall tensor's largest component (or of 0.5e-10 m³/C, if that is more), for assumed scattering: in the main method, finer meshes and sheets moved about 4,000 metals' tensors at 0 K by a median 0.3%, about one in 100 by over 10%, and the worst by 56%. Our own sum over the triangles stands in for the orbits where the usual sheets failed, where ρλ differs over tenfold between directions, or where the tensors at 0 and 295 K lie very far apart. In PBEsol, VASP with BoltzTraP2 repeated 131 cells of up to 8 atoms within a median 2.5% for equal paths and 5% for equal times, though a tenth were over about 20% off, and the worst 73%. The finer settings moved the mean transverse magnetoresistance at 100 T nm by a median 0.3% of itself and up to 20%, where it's over 0.001%. HSE06's k-mesh is twice as coarse as the others', and neither it nor the phonons' meshes were tested.", "lab_check": "Our Hall coefficients missed their lab check, which was fixed beforehand for equal paths. In 15 nonmagnetic compounds at room temperature, two of them silicides and none an aluminide, the main method's differed from the measured ones by a median 59%, with one sign wrong, and 5 of 14 elements' signs were wrong too. For equal times the compounds' differed by 57%, with no sign wrong. With the phonons' own scattering they differed by 39%, with no sign wrong, in the 14 that gave a value. Most of the measurements are of films or were read off figures, and three doubtful ones were left out. Other studies of three of our worst misses, which we looked for only afterwards, differ from those used by up to tenfold and lie nearer to ours, so these figures may overstate our errors up to twofold.", "series": ["The Ca–Ga system: Hall coefficients", "Crystals in Cmcm with 2 Ca and 2 X in the primitive cell: Hall coefficients"], "doubts": ["Some of these results are doubtful; see the notes after them."], "with_the_phonons'_scattering": {"method": "The linearised Boltzmann equation was solved at 295 K, at each functional's own 0 K lattice and without spin–orbit coupling, with harmonic phonons and their couplings from density-functional perturbation theory. It leaves out thermal expansion, anharmonicity, defects and all other scattering. The mean free path is ρλ over the resistivity, averaged over three axes.", "no_result": {"r²SCAN": "Its harmonic phonons have imaginary modes, of up to 2.1i meV, beside which the scattering has no converged value.", "PBEsol": "Its harmonic phonons have imaginary modes, of up to 2.4i meV, beside which the scattering has no converged value.", "RPBE": "Its harmonic phonons have imaginary modes, of up to 1.3i meV, beside which the scattering has no converged value."}}, "Hall_coefficient_at_295_K_for_assumed_scattering_1e-10_m3_C": {"r²SCAN": {"equal_mean_free_paths": {"field along a": 16.4, "field along b": -1.03, "field along c": -1.3, "mean": 4.7}, "equal_relaxation_times": {"field along a": 7.61, "field along b": -1.73, "field along c": 0.032, "mean": 1.97}}, "PBEsol": {"equal_mean_free_paths": {"field along a": 8.99, "field along b": -0.965, "field along c": -1.42, "mean": 2.2}, "equal_relaxation_times": {"field along a": 4.15, "field along b": -1.37, "field along c": 0.394, "mean": 1.06}}, "LAK": {"equal_mean_free_paths": {"field along a": 16.4, "field along b": -1.02, "field along c": -1.38, "mean": 4.67}, "equal_relaxation_times": {"field along a": 7.6, "field along b": -1.72, "field along c": -0.088, "mean": 1.93}}, "HSE06": {"equal_mean_free_paths": {"field along a": 17.0, "field along b": -1.12, "field along c": -1.5, "mean": 4.8}, "equal_relaxation_times": {"field along a": 7.91, "field along b": -1.81, "field along c": -0.293, "mean": 1.94}}, "r²SCAN with spin–orbit coupling": {"equal_mean_free_paths": {"field along a": 16.5, "field along b": -1.03, "field along c": -1.37, "mean": 4.7}, "equal_relaxation_times": {"field along a": 7.65, "field along b": -1.73, "field along c": -0.033, "mean": 1.96}}}, "its_mean_for_equal_paths": {"sign": "All 5 methods with a value have it positive, though they share that assumption.", "range_across_methods_1e-10_m3_C": 2.6, "as_percent_of_their_mean_size": 62.0}, "from_that_mean": {"r²SCAN": {"sign": "as of holes", "Hall_density_1e22_per_cm3": 1.33, "Hall_density_per_atom": 0.343, "Hall_mobility_for_each_nm_of_path_cm2_V_s": 2.56}, "PBEsol": {"sign": "as of holes", "Hall_density_1e22_per_cm3": 2.83, "Hall_density_per_atom": 0.73, "Hall_mobility_for_each_nm_of_path_cm2_V_s": 1.26}, "LAK": {"sign": "as of holes", "Hall_density_1e22_per_cm3": 1.34, "Hall_density_per_atom": 0.344, "Hall_mobility_for_each_nm_of_path_cm2_V_s": 2.56}, "HSE06": {"sign": "as of holes", "Hall_density_1e22_per_cm3": 1.3, "Hall_density_per_atom": 0.335, "Hall_mobility_for_each_nm_of_path_cm2_V_s": 2.63}, "r²SCAN with spin–orbit coupling": {"sign": "as of holes", "Hall_density_1e22_per_cm3": 1.33, "Hall_density_per_atom": 0.342, "Hall_mobility_for_each_nm_of_path_cm2_V_s": 2.56}}, "by_band_in_r²SCAN_for_equal_paths": {"about": "The bands near the Fermi level, upwards in energy, but for those with next to no part. Two that a screw axis sticks together on a face of the zone count as one.", "bands": [{"percent_of_the_conductivity": 2.1, "part_of_the_mean_Hall_coefficient_1e-10_m3_C": 1.1}, {"percent_of_the_conductivity": 97.9, "part_of_the_mean_Hall_coefficient_1e-10_m3_C": 3.59}]}, "magnetoresistance": {"about": "The rise of the resistivity in a field, in % and to no finer than 0.001, for equal paths. It depends only on the field times the path. A mean is over fields and currents along x, y and z. These values have no lab check.", "transverse_mean": {"r²SCAN": {"100 T nm": 0.74, "1000 T nm": 25.0}, "PBEsol": {"100 T nm": 1.0, "1000 T nm": 28.0}, "LAK": {"100 T nm": 0.71, "1000 T nm": 24.0}, "HSE06": {"100 T nm": 0.79, "1000 T nm": 24.0}, "r²SCAN with spin–orbit coupling": {"100 T nm": 1.1, "1000 T nm": 29.0}}, "longitudinal_mean": {"r²SCAN": {"100 T nm": 0.2, "1000 T nm": 5.2}, "PBEsol": {"100 T nm": 0.29, "1000 T nm": 5.9}, "LAK": {"100 T nm": 0.19, "1000 T nm": 5.2}, "HSE06": {"100 T nm": 0.21, "1000 T nm": 5.3}, "r²SCAN with spin–orbit coupling": {"100 T nm": 0.19, "1000 T nm": 5.1}}, "in_r²SCAN_at_100_T_nm": {"field along x": {"current along x": 0.047, "current along y": 0.78, "current along z": 0.51}, "field along y": {"current along x": 0.28, "current along y": 0.3, "current along z": 0.58}, "field along z": {"current along x": 0.49, "current along y": 1.8, "current along z": 0.27}}}, "Fermi_surface": {"r²SCAN": {"rho_lambda_1e-16_ohm_m2": {"along a": 9.49, "along b": 37.1, "along c": 31.9, "mean": 18.3}, "mean_speed_1e5_m_s": 6.53, "ballistic_conductance_1e15_S_m2": {"(001)": 0.287, "(100)": 0.611, "(010)": 0.2, "(110)": 0.586, "(101)": 0.486, "(011)": 0.297, "(111)": 0.478}}, "PBEsol": {"rho_lambda_1e-16_ohm_m2": {"along a": 9.57, "along b": 32.0, "along c": 27.6, "mean": 17.4}, "mean_speed_1e5_m_s": 5.91, "ballistic_conductance_1e15_S_m2": {"(001)": 0.316, "(100)": 0.613, "(010)": 0.23, "(110)": 0.593, "(101)": 0.503, "(011)": 0.324, "(111)": 0.496}}, "LAK": {"rho_lambda_1e-16_ohm_m2": {"along a": 9.46, "along b": 36.3, "along c": 32.1, "mean": 18.2}, "mean_speed_1e5_m_s": 6.77, "ballistic_conductance_1e15_S_m2": {"(001)": 0.287, "(100)": 0.613, "(010)": 0.203, "(110)": 0.588, "(101)": 0.488, "(011)": 0.298, "(111)": 0.48}}, "HSE06": {"rho_lambda_1e-16_ohm_m2": {"along a": 9.57, "along b": 34.1, "along c": 32.9, "mean": 18.3}, "mean_speed_1e5_m_s": 7.8, "ballistic_conductance_1e15_S_m2": {"(001)": 0.283, "(100)": 0.608, "(010)": 0.212, "(110)": 0.585, "(101)": 0.482, "(011)": 0.297, "(111)": 0.475}}, "r²SCAN with spin–orbit coupling": {"rho_lambda_1e-16_ohm_m2": {"along a": 9.49, "along b": 37.3, "along c": 32.0, "mean": 18.4}, "mean_speed_1e5_m_s": 6.52, "ballistic_conductance_1e15_S_m2": {"(001)": 0.286, "(100)": 0.61, "(010)": 0.198, "(110)": 0.586, "(101)": 0.486, "(011)": 0.296, "(111)": 0.478}}}, "at_0_K": {"Hall_coefficient_1e-10_m3_C": {"r²SCAN": {"equal_mean_free_paths": {"field along a": 16.9, "field along b": -1.03, "field along c": -1.39, "mean": 4.82}, "equal_relaxation_times": {"field along a": 7.7, "field along b": -1.73, "field along c": 0.035, "mean": 2.0}}}, "largest_change_of_a_component_with_finer_meshes_and_sheets_in_r²SCAN": {"equal_mean_free_paths": {"1e-10_m3_C": 0.053, "percent_of_the_largest_component": 0.3}, "equal_relaxation_times": {"1e-10_m3_C": 0.041, "percent_of_the_largest_component": 0.5}}}, "copper_calculated_likewise": {"Hall_coefficient_at_295_K_1e-10_m3_C": {"with_the_phonons'_scattering": {"r²SCAN": -0.399, "PBEsol": -0.389, "RPBE": -0.477}, "equal_mean_free_paths": {"r²SCAN": -0.357, "PBEsol": -0.358, "LAK": -0.35, "HSE06": -0.375}, "equal_relaxation_times": {"r²SCAN": -0.452, "PBEsol": -0.453, "LAK": -0.444, "HSE06": -0.472}}, "transverse_magnetoresistance_at_100_T_nm_percent": {"r²SCAN": 0.027, "PBEsol": 0.027, "LAK": 0.027, "HSE06": 0.028}}, "structure_in_r²SCAN": {"conventional_cell": {"lengths_A": [4.1254, 11.4594, 4.361], "angles_deg": [90.0, 90.0, 90.0]}, "primitive_vectors_A": [[2.0627, -5.7297, 0.0], [2.0627, 5.7297, 0.0], [0.0, 0.0, 4.361]], "fractional_sites": [["Ca", 0.8547, 0.1453, 0.25], ["Ca", 0.1453, 0.8547, 0.75], ["Ga", 0.5664, 0.4336, 0.25], ["Ga", 0.4336, 0.5664, 0.75]]}, "notes_on_the_results": {"doubts": ["In HSE06 the program warned of a possible lower state, with a gap or unpaired spins, though true metals can get that warning too. None was searched for.", "Its lattice has imaginary harmonic phonons at 295 K in r²SCAN, PBEsol and RPBE, of up to 2.4i meV. Whether the real crystal keeps this structure wasn't calculated. In PBEsol the program warned that its phonons hadn't converged with their meshes.", "In r²SCAN its ρλ differs 3.9-fold between directions, so a polycrystal's Hall coefficient can lie far from this mean."]}, "run_times": ["r²SCAN relaxation of the crystal, with a search for lower electronic states, in our DFT code (4 atoms): 81 s on 32 vCPUs (AMD EPYC).", "r²SCAN Fermi sheets at 295 K, with their orbits in a magnetic field, in our DFT code (4 atoms): 66 s on 16 vCPUs (AMD EPYC).", "r²SCAN Fermi sheets at 0 K, with their orbits in a magnetic field, in our DFT code, 2 runs (4 atoms): 16 to 34 s each on 16 vCPUs (AMD EPYC, Intel Xeon).", "PBEsol Fermi sheets at 295 K, with their orbits in a magnetic field, in our DFT code (4 atoms): 124 s on 16 vCPUs (AMD EPYC).", "LAK Fermi sheets at 295 K, with their orbits in a magnetic field, in our DFT code (4 atoms): 68 s on 16 vCPUs (AMD EPYC).", "HSE06 Fermi sheets at 295 K, with their orbits in a magnetic field, in our DFT code (4 atoms): 132 s on 16 vCPUs (AMD EPYC).", "r²SCAN with spin–orbit coupling Fermi sheets at 295 K, with their orbits in a magnetic field, in our DFT code (4 atoms): 285 s on 16 vCPUs (Intel Xeon).", "r²SCAN phonons and their Hall coefficient, in our DFT code (4 atoms): 2,669 s on 32 vCPUs (AMD EPYC).", "PBEsol relaxation of the crystal, with a search for lower electronic states, in our DFT code (4 atoms): 46 s on 32 vCPUs (AMD EPYC).", "PBEsol phonons and their Hall coefficient, in our DFT code (4 atoms): 661 s on 32 vCPUs (AMD EPYC).", "RPBE relaxation of the crystal, with a search for lower electronic states, in our DFT code (4 atoms): 68 s on 32 vCPUs (Intel Xeon).", "RPBE phonons and their Hall coefficient, in our DFT code (4 atoms): 850 s on 32 vCPUs (AMD EPYC)."]}